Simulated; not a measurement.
{"formula": "Tb7MnI12", "space_group": "R-3", "property": "effective masses", "method": {"name": "r²SCAN+rVV10 without spin–orbit coupling or phonons, as the bare bands' conductivity masses, averaged over each edge's carriers at 300 K", "program": "Our DFT code and BoltzTraP2 26.3.1"}, "notes": ["A carrier's mass is the harmonic mean over directions.", "The distance to the next band is the least at one k-point, among the states within 0.1 eV of the edge.", "Spin–orbit coupling on its heavy atoms can change the masses markedly.", "Real 4f levels, which are left out, can lie within the gap, and then take the place of a band edge.", "The moments are held in their order, which a real crystal may have lost at 300 K. Another order, even of nearly the same energy, can halve or double a heavy mass.", "The remaining notes are on the crystal's structure and ground state.", "Tb is calculated as trivalent, with its 4f electrons held in the core, so their moment and levels are left out. Its PAW file is pslibrary's, regenerated with an added f projector that was set by agreement with VASP.", "Without a U, the gap in r²SCAN+rVV10 of a compound with moments on an open d shell can be several times too narrow.", "r²SCAN+rVV10 can choose the wrong magnetic order, or give one to a crystal that really has none."], "caution": "Some of these results are doubtful; see the notes after them.", "structure": {"cell": {"a": 15.415, "c": 10.676}, "sites": [["Tb", "3a", 0, 0, 0], ["Tb", "18f", 0.0445, 0.1609, 0.3579], ["Mn", "3b", 0, 0, 0.5], ["I", "18f", 0.016, 0.5874, 0.1601], ["I", "18f", 0.0508, 0.1823, 0.8401]], "relaxed_in": "r²SCAN+rVV10", "starting_structure": "a calculated one from the Materials Project"}, "values": {"electron_mass_mₑ": 3.8, "electron_masses_by_direction_mₑ": {"in the ab plane": 5.2, "along c": 2.5}, "electron_density_of_states_mass_mₑ": 5.7, "effective_density_of_conduction_states_at_300_K_per_cm3": 3.4e+20, "distance_to_the_next_conduction_band_of_its_spin_eV": 0.08, "hole_mass_mₑ": 3.4, "hole_masses_by_direction_mₑ": {"in the ab plane": 3.2, "along c": 4.0}, "hole_density_of_states_mass_mₑ": 7.7, "effective_density_of_valence_states_at_300_K_per_cm3": 5.3e+20, "distance_to_the_next_valence_band_of_its_spin_eV": 0.0}, "ground_state": {"method": "r²SCAN+rVV10", "program": "our DFT code", "energy_above_hull_meV_per_atom": 3, "magnetic_order_without_4f_moments": "antiferromagnetic"}, "notes_on_the_results": {"notes": ["Spin–orbit coupling, which is left out, may take much of so narrow a gap or invert it, which would make these masses false.", "The real crystal may be a metal, without these band edges.", "The magnetic cell is twice as large as the crystal's primitive cell. That folds the bands, so the next band can be the same one, brought from another wavevector."], "on_the_method": {"known_error": "We have no test on magnets or on bands as narrow as its electrons' and holes', whose masses depend strongly on the functional, and whose real carriers often hop as small polarons."}}, "run_times": {"this_property": ["Our DFT code, r²SCAN+rVV10 single point with band energies, 6 runs (40 atoms, 32 k-points, spin-polarised): from 56 s (bands at 1 k-point) to 16 min (bands at 320 k-points) on 16 vCPUs (AMD EPYC), summing to 45 min.", "BoltzTraP2, band interpolation and Boltzmann transport (40 atoms, 24 bands, 330 irreducible k-points): 4 s on 4 vCPUs (Intel Xeon).", "Together these used 12 vCPU-hours."]}}